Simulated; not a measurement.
{"formula": "AmCm3Zr4O14", "space_group": "R-3m", "property": "Bader charges", "method": {"name": "r²SCAN, with Bader's analysis of the density", "program": "our DFT code", "known_error": "In our tests on over 100 crystals, our DFT code's and VASP's mean charges of an element differed by 0.01 e in the median, and by about 0.3 e at most, in perchlorates, where our DFT code's match a calculation with all the electrons."}, "notes": ["A Bader charge is not an oxidation state: in a salt it's usually smaller, and in an alloy it also counts how the atoms share the space.", "Our own script averages the atoms' charges, and gives any maximum of the density on a bond between two like atoms of a non-metal or metalloid to those atoms.", "The values leave out spin–orbit coupling.", "The remaining notes are on the crystal's structure and ground state.", "Nearly all the compounds of Am and Cm from which the hull is built are copies of like elements' compounds, so a missing competing phase is likelier than usual.", "A partly filled 5f shell has several states in r²SCAN, and a calculation can end in one that is up to 0.1 eV per atom above the lowest, with another gap and another ranking of the magnetic orders. In our tests against measurement, r²SCAN bound trivalent americium too weakly, by about 0.8 eV for each Am atom, and tetravalent by 0.4. So it can make americium divalent where it really isn't.", "The ground state's moments on americium are the spins alone, without the orbital moments that spin–orbit coupling brings. In trivalent americium, the usual kind, the orbital moment cancels the spin, so americium may really have no moment.", "r²SCAN puts the filled 5f levels of americium too high and the empty ones too low, so the real gap may be much wider than r²SCAN's, as it was by 1.5 to 2 eV in our tests of three dioxides.", "With spin–orbit coupling a gap in r²SCAN is usually too narrow, so it needn't be nearer the real one than the gap without.", "r²SCAN can choose the wrong magnetic order, or give one to a crystal that really has none."], "caution": "The crystal's structure or ground state is in some doubt; see the notes after the results.", "values": {"mean_charges_e": {"Am": 2.11, "Cm": 2.16, "Zr": 2.68, "O": -1.38}, "mean_basin_volumes_Å3": {"Am": 17.6, "Cm": 17.1, "Zr": 10.1, "O": 13.9}}, "structure": {"cell": {"a": 7.549, "c": 18.478}, "sites": [["Am", "3a", 0, 0, 0], ["Cm", "9d", 0.5, 0, 0.5], ["Zr", "3b", 0, 0, 0.5], ["Zr", "9e", 0.5, 0, 0], ["O", "6c", 0, 0, 0.1245], ["O", "18h", 0.14, 0.86, 0.445], ["O", "18h", 0.1399, 0.8601, 0.6954]], "relaxed_in": "r²SCAN", "starting_structure": "a guess, made by putting other elements into another crystal's structure, with its cell estimated from like compounds, by learned potentials and a fit to DFT's volumes"}, "ground_state": {"method": "r²SCAN", "program": "our DFT code", "energy_above_hull_meV_per_atom": 1, "magnetic_order": "ferrimagnetic", "kind_of_order_is_decided_in_this_method": false}, "notes_on_the_results": {"notes": ["The remaining notes are on the crystal's structure and ground state.", "The magnetic order is undecided, since the lowest states are too close to rank with confidence.", "The gap depends on the order: in r²SCAN and on the same k-points, another state, with opposed spins and no net moment, has a gap that is 0.06 eV wider."]}, "run_times": {"this_property": ["Our DFT code, r²SCAN single point with Bader charges (22 atoms, 128 k-points, spin-polarised): 52 s on 16 vCPUs (Intel Xeon)."]}}